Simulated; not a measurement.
{"formula": "SrCuO2(O2)", "space_group": "P-1", "property": "electric field gradients and quadrupole couplings", "method": {"name": "r²SCAN", "program": "dft", "known_error": "In our tests on 74 crystals, none a known magnet or with a U, 83 quadrupole couplings lay typically 10% from the measured ones, but small ones can be far off, and in four salts with nearly degenerate d orbitals Fe's Mössbauer splittings were mostly 1.6 to 3 times too large."}, "notes": ["The gradients are for atoms at rest. Vzz is the tensor's principal value of largest size. A coupling is the size of eQVzz/h, for the isotope's tabulated quadrupole moment Q (Stone, IAEA, INDC(NDS)-0833, 2021). A site's number counts its element's sites in the structure's order.", "The gradients are those of the magnetic state, whose order, uneven filling of the orbitals or slight distortion can give a site a gradient or an asymmetry that the structure's symmetry forbids. Where it makes a site's atoms differ, the largest is given. An NQR line leaves out the hyperfine field of that order, which would split it.", "The remaining notes are on the crystal's structure and ground state.", "r²SCAN can choose the wrong magnetic order, or give one to a crystal that really has none."], "caution": "Some of these results are doubtful; see the notes after them.", "structure": {"cell": {"a": 4.476, "b": 5.661, "c": 6.469, "alpha": 76.23, "beta": 87.42, "gamma": 86}, "sites": [["Sr", "2i", 0.217, 0.0728, 0.2131], ["Cu", "2i", 0.1937, 0.3979, 0.655], ["O", "2i", 0.0692, 0.707, 0.5089], ["O", "2i", 0.269, 0.1007, 0.8158], ["O", "2i", 0.2882, 0.5942, 0.1216], ["O", "2i", 0.4896, 0.5389, 0.7782]], "relaxed_in": "r²SCAN", "starting_structure": "a calculated one from the Alexandria database"}, "values": {"sites": {"Sr": {"Vzz_1e21_V_per_m2": -7.89, "asymmetry": 0.65, "isotope": "87Sr", "quadrupole_coupling_size_MHz": 58.2, "highest_NQR_line_MHz": 9.35}, "Cu": {"Vzz_1e21_V_per_m2": -10.3, "asymmetry": 0.68, "Vzz_axis": "at 88° to its shortest bond (to O)", "isotope": "63Cu", "quadrupole_coupling_size_MHz": 54.6, "highest_NQR_line_MHz": 29.3}, "O1": {"Vzz_1e21_V_per_m2": -11.1, "asymmetry": 0.53, "isotope": "17O", "quadrupole_coupling_size_MHz": 6.84, "highest_NQR_line_MHz": 1.96}, "O2": {"Vzz_1e21_V_per_m2": 13.5, "asymmetry": 0.28, "isotope": "17O", "quadrupole_coupling_size_MHz": 8.37, "highest_NQR_line_MHz": 2.47}, "O3": {"Vzz_1e21_V_per_m2": -22.9, "asymmetry": 1.0, "isotope": "17O", "quadrupole_coupling_size_MHz": 14.2, "highest_NQR_line_MHz": 3.75}, "O4": {"Vzz_1e21_V_per_m2": 19.3, "asymmetry": 0.37, "isotope": "17O", "quadrupole_coupling_size_MHz": 11.9, "highest_NQR_line_MHz": 3.49}}}, "ground_state": {"method": "r²SCAN", "program": "dft", "energy_above_hull_meV_per_atom": 91, "magnetic_order": "antiferromagnetic"}, "notes_on_the_results": {"notes": ["By Löwdin's projections, Cu's d orbitals hold 9.16 electrons, and dxy + dx²−y² − (dxz + dyz)/2 − dz² is −0.63, with z along the axis of Vzz. These counts move charge from anions to cations, so they compare only between sites with like neighbours, and to about 0.03 electron. A positive imbalance makes Vzz more positive, but uneven p orbitals, which aren't counted, often outweigh it.", "Where the asymmetry is near 1, Vzz's sign and axis say little.", "The remaining notes are on the crystal's structure and ground state.", "Against the structure on which the magnetic orders were first compared, the lowest one's relaxation strains the crystal by up to 3.5% and shifts atoms by up to 0.12 Å.", "Where a spin is spread over several atoms, as here, the gap in r²SCAN was typically about half of HSE06's in our tests."]}, "run_times": {"this_property": ["r²SCAN single point with electric field gradients (12 atoms, 240 k-points, spin-polarised): 39 s on 16 vCPUs (AMD EPYC).", "r²SCAN single point (12 atoms, 240 k-points, spin-polarised): 58 s on 16 vCPUs (AMD EPYC).", "Together these used 26 vCPU-minutes."]}}